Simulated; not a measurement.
{"formula": "Ba3CeV2O9", "space_group": "C2", "property": "refractive index and optical absorption", "method": {"name": "r²SCAN+U by independent particles, moved to HSE06's gap, without excitons, local fields, phonons or spin–orbit coupling", "program": "dft", "known_error": "We have no test on magnets, and in our tests on 54 other crystals with direct gaps over 1.2 eV, it missed the refractive index measured below the gap by 3% on average."}, "notes": ["The onsets share the error of HSE06's gap. In our tests on seven magnetic oxides of Ti or V, HSE06's gap was 0.9 to 2.2 eV wider than the measured one.", "The remaining notes are on the crystal's structure and ground state.", "r²SCAN+U can choose the wrong magnetic order, or give one to a crystal that really has none.", "A U can give moments to a compound with one d electron that really has none, as it does the metal SrVO₃, and VO₂, whose ions really pair.", "With a U, an order of the d orbitals can distort a crystal far more than it really does."], "caution": "Some of these results are doubtful; see the notes after them.", "structure": {"cell": {"a": 10.103, "b": 5.814, "c": 7.188, "beta": 90.1}, "sites": [["Ba", "2a", 0, 0, 0], ["Ba", "4c", 0.167, 0.4999, 0.319], ["Ce", "2b", 0, 0.0021, 0.5], ["V", "4c", 0.1624, 0.5086, 0.8396], ["O", "2a", 0, 0.4904, 0], ["O", "4c", 0.0853, 0.7297, 0.683], ["O", "4c", 0.0939, 0.2614, 0.6921], ["O", "4c", 0.1765, 0.9988, 0.3233], ["O", "4c", 0.245, 0.7089, 0.9923]], "relaxed_in": "r²SCAN+U (U = 1 eV on Ce and 1 eV on V)", "starting_structure": "a calculated one from the Alexandria database"}, "values": {"refractive_index_at_long_wavelengths": 2.24, "electronic_permittivity": 5.02, "refractive_index_at_589_nm": 2.36, "refractive_index_at_589_nm_by_polarisation": {"along b": 2.3, "at 42° from c": 2.34, "at 42° from a": 2.43}, "birefringence_at_long_wavelengths": 0.063, "birefringence_at_589_nm": 0.127, "abbe_number": null, "onset_of_direct_absorption_at_1_per_μm_eV": 2.84, "onset_above_band_gap_eV": 0.1, "onset_of_direct_absorption_at_10_per_μm_eV": 2.94, "direct_absorption_at_589_nm_per_μm": 0, "efficiency_of_an_ideal_solar_cell_0.5_μm_thick_by_direct_absorption_percent": 6.1}, "ground_state": {"method": "r²SCAN+U", "program": "dft", "energy_above_hull_meV_per_atom": 70, "magnetic_order": "antiferromagnetic"}, "notes_on_the_results": {"notes": ["Every transition is moved up by 1.49 eV, which makes the least direct gap 2.74 eV, as in HSE06. That is also its band gap.", "The transition across r²SCAN+U's least direct gap is forbidden or nearly so: its Kane energy 2|p|²/m is under 0.01 eV. No transition at that point up to 3.0 eV higher has a mean Kane energy of 1 eV.", "Some polarisation reaches 1 per μm at 2.82 eV, and at 2.91 eV all of them do, a spread of 0.09 eV. The first polarisation lies at 45° from c and the last along b, 90° apart.", "Up to 10 eV, the mean ε₂, smoothed by 0.1 eV, has peaks of 2.5 at 3.1 eV, 4.9 at 5.3 eV, 4.9 at 7.0 eV and 4.6 at 8.4 eV.", "The mean index rises by 0.1395 from 656 to 486 nm, for an Abbe number of 9.7, which doesn't count, since the crystal absorbs at or near those wavelengths.", "Sunlight (AM1.5G) offers 3.7 mA/cm² above the band gap of 2.74 eV, of which a film 500 nm thick on a mirror, with no reflection at its front, absorbs 2.7. With only the radiative loss of a perfect absorber with that gap, a film's efficiency would be 6.1%. That is as uncertain as the absorption near the edge.", "The shift exceeds the gap that it corrects, so the strength of the absorption near the edge is uncertain. Where that absorption is strong, the index is uncertain too, even at long wavelengths. In a magnet one shift for all transitions is crude, and those within an ion's own shell, which colour many such crystals, are missing. r²SCAN+U misplaces the f levels of Ce, so the transitions from or to them are unreliable.", "The remaining notes are on the crystal's structure and ground state.", "The crystal's relaxation began in space group P-3m1 with 15 atoms in the primitive cell, and didn't keep that symmetry."]}, "run_times": {"this_property": ["HSE06 single point with band energies (30 atoms, 24 k-points, bands at 3 k-points, spin-polarised): 13 min on 16 vCPUs (Intel Xeon).", "r²SCAN+U single point with independent-particle optics, 2 runs (30 atoms, 120 k-points, spin-polarised): 2.5 min (1 k-point for the optics, 113 empty bands) and 78 min (164 empty bands, k·p interpolation between the k-points) on 16 vCPUs (Intel Xeon).", "Together these used 25 vCPU-hours."]}}